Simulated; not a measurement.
{"formula": "Cu7Ag", "space_group": "Fm-3m", "property": "thermal expansion", "method": {"name": "the quasi-harmonic approximation to first order (Grüneisen's relation), by finite displacements in r²SCAN", "program": "The DFT code for the forces and stresses, with our own scripts for the phonons and their sums", "known_error": "In our test of r²SCAN on 24 metals, mostly elements, the mean coefficient near 300 K was typically 10% from the measured one, and nine in ten were within 27%."}, "notes": ["The phonons are frozen waves at 2 special wavevectors, in supercells of up to 16 atoms, with the crystal pulled and pushed by up to 0.8%.", "The modes and the stiffness are kept as at 0 K, so above 300 K a real crystal's coefficient usually rises further than these do.", "The full quasi-harmonic approximation, which lets the crystal soften as it swells, is no surer than the first order. Here the full approximation takes each frequency as a straight line in the strain. In our test on seven cubic crystals, a fifth to a third of its rise over the first-order value came from that simplification.", "In our test, a finer set of wavevectors typically moved the Grüneisen parameter of a group of modes by under 0.1, but by up to 0.4, and its mean frequency by up to 6%.", "The listed modes are at the volume of 0 K, and their Grüneisen parameters are for pressure from all sides. A single mode's is less sure than a group's, above all at a low frequency.", "Left out are defects, melting and other changes of phase, and any anharmonicity beyond the modes' shift with strain.", "In our test the first-order coefficient in plain r²SCAN was 15% too low for Ti, and 11% for Cu.", "A mean coefficient is over the directions, and at one temperature unless a range is named. The bulk moduli are Reuss's bound. Those at 0 and 300 K are the static lattice's at those temperatures' volumes, so they have only the softening that comes from swelling. The modes are grouped by frequency, and their Grüneisen parameters are weighted by heat capacity. Those, the thermal pressures and any compliances are at the volume of 0 K with zero-point motion, and the mean coefficient is the thermal pressure over three times the modulus there."], "caution": "Some of these results are doubtful; see the notes after them.", "structure": {"cell": {"a": 7.315}, "sites": [["Cu", "4a", 0, 0, 0], ["Cu", "24d", 0, 0.25, 0.25], ["Ag", "4b", 0.5, 0.5, 0.5]], "relaxed_in": "r²SCAN", "starting_structure": "an ordered model of a disordered alloy, made by putting other elements into a structure from the Materials Project or the Crystallography Open Database and relaxing it with the learned potential PET-OMat"}, "values": {"mean_linear_expansion_at_300_K_1e-6_per_K": 16.1, "mean_linear_expansion_by_temperature_1e-6_per_K": {"100 K": 11.1, "200 K": 15.1, "300 K": 16.1, "400 K": 16.5, "500 K": 16.6, "700 K": 16.8, "1000 K": 16.9, "1300 K": null}, "mean_linear_expansion_from_300_to_1000_K_1e-6_per_K": 16.7, "fully_quasi_harmonic_expansion_at_300_K_1e-6_per_K": 17.9, "mean_gruneisen_parameter_at_300_K": 2.21, "mean_frequency_by_third_of_the_modes_cm-1": {"lowest": 103, "middle": 158, "highest": 209}, "gruneisen_parameter_by_third_of_the_modes": {"lowest": 1.9, "middle": 2.4, "highest": 2.4}, "part_of_mean_expansion_by_third_of_the_modes_1e-6_per_K": {"lowest": 4.8, "middle": 5.7, "highest": 5.5}, "thermal_pressure_at_300_K_MPa_per_K": 7.1, "zero_point_swelling_percent_of_volume": 0.58, "volume_at_300_K_Å3_per_atom": 12.43, "density_at_300_K_g_per_cm3": 9.23, "static_bulk_modulus_GPa": 151, "bulk_modulus_at_0_K_GPa": 148, "bulk_modulus_at_300_K_GPa": 141, "heat_capacity_at_constant_pressure_at_300_K_J_per_K_mol_atoms": 24.7, "specific_heat_at_300_K_J_per_g_K": 0.357, "electrons_part_of_heat_capacity_J_per_K_mol_atoms": 0.2, "calculated_wavevectors": [{"at": "L", "percent_of_zone": 50.0, "modes_as_cm-1_and_gruneisen_parameter": [[74, 1.7], [74, 1.7], [74, 1.8], [74, 1.8], [119, 2.0], [119, 2.0], [126, 2.0], [131, 2.1], [131, 2.1], [144, 2.5], [144, 2.5], [146, 2.5], [153, 2.5], [173, 2.19], [174, 2.54], [177, 1.84], [186, 2.17], [186, 2.17], [198, 2.65], [202, 2.58], [202, 2.58], [222, 2.36], [249, 2.18], [249, 2.18]]}, {"at": "X", "percent_of_zone": 50.0, "modes_as_cm-1_and_gruneisen_parameter": [[96, 1.8], [102, 1.8], [102, 1.8], [112, 2.0], [112, 2.0], [112, 2.2], [112, 2.2], [116, 2.0], [144, 2.4], [144, 2.6], [154, 2.5], [162, 2.5], [162, 2.5], [167, 2.5], [172, 2.11], [183, 2.07], [184, 2.62], [184, 2.62], [184, 2.63], [203, 2.31], [203, 2.31], [218, 2.28], [233, 2.15], [233, 2.15]]}]}, "ground_state": {"method": "r²SCAN", "program": "dft", "energy_above_hull_meV_per_atom": 71, "magnetic_order": "none"}, "notes_on_the_results": {"notes": ["The wavevectors were chosen by the learned potentials PET-OMAD and PET-MAD, which give 15.9 and 17.4 × 10⁻⁶/K for the mean coefficient, on structures that the potentials relaxed and DFT didn't. In our tests such a set typically missed a denser one's mean coefficient by 1%, and one time in ten by 4%.", "By 1300 K its mean length has changed by over 1.7%, beyond which this first-order theory isn't trusted. At face value, and if the crystal stays solid, its mean coefficient is 17.0 × 10⁻⁶/K at 1300 K, which isn't counted as a result.", "No mode at these wavevectors has a negative Grüneisen parameter.", "In DFT the crystal has no imaginary mode at the wavevectors that were calculated for these numbers, near the volume that zero-point motion gives it. The electrons are smeared by 0.25 eV, which can hide an instability that comes from states near the Fermi level. The crystal is stable throughout the zone in the learned potentials PET-OMAD, PET-MAD and PET-OMat, on structures that the potentials relaxed and DFT didn't.", "A separate calculation of its harmonic spectrum, by frozen waves, found no imaginary mode at its own wavevectors.", "The remaining notes are on the crystal's structure and ground state.", "Another structure of this formula, one from OQMD in space group Pmmm, lies 20 meV per atom below the crystal."]}, "run_times": {"this_property": ["The learned potential PET-OMAD, relaxation, and quasi-harmonic phonons in supercells (8-atom unit cell): 92 s on 4 vCPUs (AMD EPYC).", "The learned potential PET-MAD, relaxation, and quasi-harmonic phonons in supercells (8-atom unit cell): 3.0 min on 4 vCPUs (AMD EPYC).", "The learned potential PET-OMat, relaxation, and quasi-harmonic phonons in supercells (8-atom unit cell): 94 s on 4 vCPUs (AMD EPYC).", "r²SCAN single point, 6 runs (8 atoms, 1,024 k-points): 11 to 19 s each on 4 vCPUs (AMD EPYC), summing to 90 s.", "r²SCAN single point, 12 runs (16 atoms): from 22 s (150 k-points) to 34 s (168 k-points) on 16 vCPUs (AMD EPYC), summing to 5.5 min.", "Together these used 2.0 vCPU-hours."]}}